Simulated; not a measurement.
{"formula": "CsRbPo4", "space_group": "P4/mmm", "property": "relaxed structure and formation energy", "method": {"name": "r²SCAN+rVV10", "program": "our DFT code", "known_error": "On compounds with a large volume per atom in our tests, it missed measured formation enthalpies by 0.06 eV per atom and volumes by 1.7% on average."}, "notes": ["A learned potential took the relaxation's first steps, and DFT finished it. No distortion of lower symmetry was looked for, except any that an order of spins or orbitals brings, so the crystal may be unstable against one.", "The values with spin–orbit coupling rest on a further run, with no atom moved. All the others leave it out. In our tests on six compounds, our DFT code and VASP differed by 0.01 eV per atom on average in the coupling's effect on the formation energy.", "The hull is built from a list of measured and predicted phases of these elements, in the same method. Most of those were relaxed by a learned potential and then loosely by DFT, which in a few left the potential's cell as it was.", "Without spin–orbit coupling, which lowers free atoms of Tl, Pb, Bi and Po, the cohesive energy is too high.", "The density takes Po's mass number as 209.", "The states at the Fermi level are averaged over about 0.1 eV.", "The formation energy is relative to bcc Cs, bcc Rb and simple cubic Po.", "Our list of phases has no other structure of this formula, so none was compared.", "Nearly all the compounds of Po from which the hull is built are copies of like elements' compounds, so a missing competing phase is likelier than usual.", "Polonium has no stable isotope, so this crystal is radioactive."], "values": {"formation_energy_eV_per_atom": -0.631, "energy_above_hull_meV_per_atom": 45, "cohesive_energy_eV_per_atom": 2.53, "band_gap_eV": 0.0, "states_at_fermi_level_per_eV_per_atom": 0.31, "unenhanced_sommerfeld_coefficient_mJ_per_K2_per_mol_of_atoms": 0.73, "density_g_per_cm3": 6.42, "volume_Å3_per_atom": 45.44, "magnetic_order": "none", "formation_energy_with_spin_orbit_eV_per_atom": -0.595, "band_gap_with_spin_orbit_eV": 0.0, "states_at_fermi_level_with_spin_orbit_per_eV_per_atom": 0.38, "dimensions_of_bonding": 3, "is_polar": false, "nearest_neighbours_Å": {"Po–Po": 3.32, "Rb–Po": 3.81, "Cs–Po": 3.96}, "neighbours": {"Cs": "8 Po at 3.96 Å and 4 Cs at 4.69 Å", "Rb": "8 Po at 3.81 Å and 4 Rb at 4.69 Å", "Po": "4 Po at 3.32 Å, 2 Rb at 3.81 Å and 2 Cs at 3.96 Å"}, "lowest_mixture_of_other_formulas": [{"formula": "Cs2Po5", "space_group": "Cmcm", "share_of_atoms": 0.583, "formation_energy_eV_per_atom": -0.605, "structure_is_by_analogy": true}, {"formula": "Rb2Po3", "space_group": "Pnma", "share_of_atoms": 0.417, "formation_energy_eV_per_atom": -0.775, "structure_is_by_analogy": true}], "energy_above_that_mixture_meV_per_atom": 45}, "structure": {"cell": {"a": 4.69, "c": 12.396}, "sites": [["Cs", "1a", 0, 0, 0], ["Rb", "1d", 0.5, 0.5, 0.5], ["Po", "4i", 0, 0.5, 0.2578]], "relaxed_in": "r²SCAN+rVV10", "before_relaxation": {"source": "a guess, made by putting other elements into another crystal's structure, with its cell estimated from like compounds, by learned potentials and a fit to DFT's volumes", "space_group": "P4/mmm", "cell": {"a": 4.745, "c": 12.624}, "sites": [["Cs", "1a", 0, 0, 0], ["Rb", "1d", 0.5, 0.5, 0.5], ["Po", "4i", 0, 0.5, 0.2583]]}}, "notes_on_the_results": {"notes": ["The relaxed crystal is itself among the listed phases, one built by analogy with a form of CsRbTe₄.", "No moments survive from a start with parallel spins."]}, "run_times": {"relaxation_and_ground_state": ["The learned potential PET-MAD, first guess at the structure, which DFT may not use (6 atoms): 12 s on 4 vCPUs (Intel Xeon).", "Our DFT code, r²SCAN+rVV10 single point, 3 runs (6 atoms): from 17 s (128 k-points, spin-polarised, light settings) to 22 s (32 k-points, spin-polarised) on 4 vCPUs (Intel Xeon), summing to 57 s.", "Our DFT code, r²SCAN+rVV10 relaxation (6 atoms, 128 k-points, 13 steps): 4.7 min on 4 vCPUs (Intel Xeon).", "Our DFT code, r²SCAN+rVV10 relaxation (6 atoms, 324 k-points, 9 steps): 36 s on 16 vCPUs (AMD EPYC).", "Our DFT code, r²SCAN+rVV10 single point with band energies (6 atoms, 196 k-points, bands at 104 k-points): 12 s on 16 vCPUs (Intel Xeon).", "Our DFT code, r²SCAN+rVV10 single point with density of states (6 atoms, 72 k-points, 576-point k-mesh for the density of states): 42 s on 4 vCPUs (Intel Xeon).", "Our DFT code, r²SCAN+rVV10+SOC single point with density of states (6 atoms, 72 k-points, 576-point k-mesh for the density of states): 2.1 min on 16 vCPUs (Intel Xeon).", "Together these used 73 vCPU-minutes."]}}